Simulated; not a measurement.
{"formula": "ScRuSi", "space_group": "P-62m", "property": "phonon-limited electrical resistivity", "method": {"name": "Harmonic phonons and their coupling to the electrons by linear response in r²SCAN, without spin–orbit coupling, and then the Boltzmann equation, whose result our own script scales to the converged plasma energy", "program": "dft", "known_error": "In our tests it gave 0.35 to 1.6 times the measured resistivities of 37 compounds, and typically 0.85 times."}, "notes": ["The mesh of phonons stands for a supercell 13 Å wide. The electrons' smearing of 0.4 eV, with which the phonons were calculated, can hide a weak charge-density wave. For the sums over the Fermi surface, the phonons and their coupling were interpolated onto a much denser mesh.", "The resistivity that is given without an axis is the inverse of the conductivity's mean over directions, the mean free path is a mean too, and the plasma energy a root mean square.", "In our tests on 20 superconductors, λ in r²SCAN was typically 1.5 times the value inferred from experiment."], "caution": "Some of these results are doubtful; see the notes after them.", "values": {"resistivity_300K_microohm_cm": 89, "resistivity_by_axis_300K_microohm_cm": {"a": 410, "c": 34}, "resistivity_rise_300K_percent_per_K": 0.4, "resistivity_77K_microohm_cm": 8.7, "resistivity_of_8nm_wire_along_best_of_three_axes_300K_microohm_cm": 42, "current_weighted_mean_free_path_300K_nm": 4.1, "drude_lifetime_300K_fs": 9.3, "electronic_thermal_conductivity_by_wiedemann_franz_300K_W_per_m_K": 8.3, "plasma_energy_eV": 2.4, "plasma_energy_by_axis_eV": {"a": 0.97, "c": 4.0}, "root_mean_square_fermi_speed_1e6_m_per_s": 0.43, "states_of_both_spins_at_fermi_level_per_eV_per_atom": 0.19, "electron_phonon_coupling_lambda": 0.35, "transport_electron_phonon_coupling": 0.5, "phonon_energy_below_which_half_of_the_transport_coupling_lies_meV": 26, "phonon_energy_below_which_half_of_the_resistivity_at_77K_lies_meV": 19}, "structure": {"cell": {"a": 6.894, "c": 3.357}, "sites": [["Sc", "3f", 0.4009, 0, 0], ["Ru", "3g", 0.7484, 0, 0.5], ["Si", "1a", 0, 0, 0], ["Si", "2d", "1/3", "2/3", 0.5]], "relaxed_in": "r²SCAN", "starting_structure": "a calculated one from the Materials Project"}, "ground_state": {"method": "r²SCAN", "program": "dft", "energy_above_hull_meV_per_atom": 0, "magnetic_order": "none"}, "notes_on_the_results": {"notes": ["The density of states is averaged over much less than 0.1 eV, and a mean over that range differs from it.", "In μΩ cm, the resistivity is 1207 times the transport coupling, λ_tr, over the square of the plasma energy in eV, times 0.90 for how fully 300 K excites the phonons, and times 0.97 for the rest: the current favours the states that scatter least, and the bands change within kT of the Fermi level. The rise with temperature and the value at 77 K are by Ziman's formula, which at 77 K lay 10 to 80% above the full Boltzmann equation in our tests.", "The wire is a square one along c, the best of three directions at right angles, whose walls scatter every electron diffusely. Wires in other directions may differ: in our two tests on cubic metals, they gave up to 7% more in NiAl, and about twice as much in ReO₃.", "The mean free path isn't scaled to the converged plasma energy, and its convergence with the mesh for the Fermi surface wasn't checked. With an eighth of the points on the mesh for the Fermi surface, the resistivity comes out 6% lower, and changes by up to 6% along single directions, and the wire's differs by 5%. That is usually mostly the coarser mesh's own error, and no error bar. The full mesh's density of states is within 3% of the converged one. The phonons' own mesh wasn't refined.", "The remaining notes are on the crystal's structure and ground state.", "Learned potentials relaxed some other structures of this formula and put them higher, and DFT didn't calculate them, so one may still be lower."]}, "run_times": {"this_property": ["r²SCAN single point, 2 runs (9 atoms): 6 s (112 k-points) and 16 s (735 k-points) on 4 vCPUs (AMD EPYC).", "r²SCAN relaxation (9 atoms, 396 k-points, 2 steps): 15 s on 4 vCPUs (AMD EPYC).", "r²SCAN DFPT electron–phonon coupling with its ground state, Boltzmann resistivity and Eliashberg equations (9 atoms, 128 k-points, 16-point q-mesh, 3,456-point fine k- and q-mesh): 9.4 min on 16 vCPUs (AMD EPYC).", "Together these used 2.6 vCPU-hours."]}}